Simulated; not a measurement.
{"formula": "SrCeVO4", "space_group": "I4mm", "property": "refractive index and optical absorption", "method": {"name": "r²SCAN+U by independent particles, moved to HSE06's gap, without excitons, local fields, phonons or spin–orbit coupling", "program": "dft", "known_error": "We have no test on magnets, and in our tests on 54 other crystals with direct gaps over 1.2 eV, it missed the refractive index measured below the gap by 3% on average."}, "notes": ["Spin–orbit coupling, which is left out, splits a partly filled f shell, and may change the gap and this spectrum markedly.", "HSE06 can hold up moments and open a false gap in a compound that is really a metal, as many with one d electron or a mixed valence are.", "The onsets share the error of HSE06's gap. In our tests on 44 magnetic insulators of 3d metals, HSE06 missed the measured gap, mostly an edge of absorption, by 0.7 eV on average, and was usually too wide.", "The remaining notes are on the crystal's structure and ground state.", "In our tests on oxides, the gap in r²SCAN with a U missed measured ones by 0.5 eV on average, and was about as often too wide as too narrow.", "r²SCAN+U can choose the wrong magnetic order, or give one to a crystal that really has none."], "caution": "Some of these results are doubtful; see the notes after them.", "values": {"refractive_index_at_long_wavelengths": 2.09, "electronic_permittivity": 4.35, "refractive_index_at_589_nm": 2.15, "refractive_index_at_589_nm_by_polarisation": {"across c": 2.16, "along c": 2.12}, "birefringence_at_long_wavelengths": 0.031, "birefringence_at_589_nm": 0.05, "abbe_number": null, "onset_of_direct_absorption_at_1_per_μm_eV": 3.11, "onset_above_band_gap_eV": 1.1, "onset_of_direct_absorption_at_10_per_μm_eV": 3.86, "direct_absorption_at_589_nm_per_μm": 0.11, "efficiency_of_an_ideal_solar_cell_0.5_μm_thick_by_direct_absorption_percent": 4.5}, "structure": {"cell": {"a": 3.856, "c": 12.618}, "sites": [["Sr", "2a", 0, 0, 0], ["Ce", "2a", 0, 0, 0.2878], ["V", "2a", 0, 0, 0.6419], ["O", "2a", 0, 0, 0.469], ["O", "2a", 0, 0, 0.8091], ["O", "4b", 0, 0.5, 0.1479]], "relaxed_in": "r²SCAN+U (U = 1 eV on Ce and 1 eV on V)", "starting_structure": "a calculated one from the Alexandria database"}, "ground_state": {"method": "r²SCAN+U", "program": "dft", "energy_above_hull_meV_per_atom": 7, "magnetic_order": "antiferromagnetic"}, "notes_on_the_results": {"notes": ["Every transition is moved up by 1.62 eV, which makes the least direct gap 2.05 eV, as in HSE06. The band gap in HSE06 is 2.00 eV, and without phonons nothing is absorbed between the two. The spectrum's run in the DFT code moved the transitions up by 1.47 eV, and our own script moved them from there to HSE06's direct gap, keeping their dipoles and finding the change in ε₁ by the Kramers–Kronig relation.", "The transition across r²SCAN+U's least direct gap is forbidden or nearly so: its Kane energy 2|p|²/m is under 0.01 eV. No transition at that point up to 3.0 eV higher has a mean Kane energy of 1 eV.", "Direct absorption that is under 1 per μm, but can still matter in a thick piece, begins at the least direct gap of 2.05 eV.", "Some polarisation reaches 1 per μm at 3.02 eV, and at 3.52 eV all of them do, a spread of 0.50 eV. By axis, it is first reached at 3.05 eV across c and 3.52 eV along c.", "Up to 9 eV, the mean ε₂, smoothed by 0.1 eV, has peaks of 1.3 at 3.9 eV, 1.3 at 4.8 eV and 6.0 at 8.1 eV.", "Light of 589 nm lies above the direct gap, so the index there is the real part of a complex one, which we haven't tested and which can change fast with the wavelength. The mean index rises by 0.0468 from 656 to 486 nm, for an Abbe number of 24.5, which doesn't count, since the crystal absorbs at or near those wavelengths.", "The mean indices, the absorption, its onsets and the efficiency are from n and k averaged over the three principal polarisations, whose permittivities are the eigenvalues of the complex tensor. The electronic permittivity is the mean of those eigenvalues in the static limit, and so needn't be the mean index squared. At 589 nm the three polarisations have indices of 2.12, 2.16 and 2.17, and coefficients 4πk/λ of 0.01, 0.30 and 0.01 per μm. Where the polarisations differ much, a real film or powder can be far from their mean, depending on its grains' size and orientation.", "Sunlight (AM1.5G) offers 14.5 mA/cm² above the band gap of 2.00 eV, of which a film 500 nm thick on a mirror, with no reflection at its front, absorbs 2.9 by direct transitions. With only the radiative loss of a perfect absorber with that gap, a film's efficiency would be 4.5%. That is as uncertain as the absorption near the edge.", "The shift exceeds the gap that it corrects, so the strength of the absorption near the edge is uncertain. Where that absorption is strong, the index is uncertain too, even at long wavelengths. In a magnet one shift for all transitions is crude, and those within an ion's own shell, which colour many such crystals, are missing. Its magnetic order, with its orbitals, has less symmetry than the given structure, and so adds to any difference between polarisations. Domains, or warmth, would average that part out. r²SCAN+U misplaces the f levels of Ce, so the transitions from or to them are unreliable.", "The order of its spins splits polarisations that the given structure makes alike, so the spread of the onsets is unsure, and the birefringence may owe something to that order.", "The HSE06 gap to which the spectrum is moved is itself unsure. Another state of the electrons lies only 0.7 meV per atom above the one that is taken, and has a gap of about 1.9 eV, so the shift hangs on a very small difference in energy.", "The remaining notes are on the crystal's structure and ground state.", "The crystal lies 7 meV per atom above another structure of this formula, one built by analogy with a form of SrLaVO₄, in space group Aem2.", "An order of the f orbitals strains the crystal by up to 0.4% and shifts atoms by up to 0.05 Å, which is averaged out in the structure that is given."]}, "run_times": {"this_property": ["HSE06 single point with band energies, 2 runs (14 atoms, 36 k-points, bands at 3 k-points, spin-polarised): 3.2 to 8.4 min each on 16 vCPUs (Intel Xeon).", "PBEsol+U single point (14 atoms, 18 k-points, spin-polarised): 64 s on 4 vCPUs (Intel Xeon).", "PBEsol+U single point (14 atoms, 18 k-points, spin-polarised): 9 s on 16 vCPUs (Intel Xeon).", "PBEsol+U search for the lowest filling of the orbitals (14 atoms, 18 k-points, spin-polarised, light settings): 2.5 min on 4 vCPUs (Intel Xeon).", "r²SCAN+U single point with independent-particle optics, 2 runs (14 atoms, 200 k-points, spin-polarised): 73 s (1 k-point for the optics, 61 empty bands) and 16 min (86 empty bands, k·p interpolation between the k-points) on 16 vCPUs (Intel Xeon).", "Together these used 7.9 vCPU-hours.", "Of these, the runs added for a hybrid functional (methods run: HSE06, PBEsol+U) used 3.4 vCPU-hours.", "Of these, the runs added for an absorption spectrum (methods run: r²SCAN+U) used 4.6 vCPU-hours.", "A calculation may also rest on runs that weren't added for it."]}}